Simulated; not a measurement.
{"formula": "GeO", "space_group": "I4/m", "property": "refractive index and optical absorption", "method": {"name": "r²SCAN+rVV10 by independent particles, moved to HSE06's gap, without excitons, local fields, phonons or spin–orbit coupling", "program": "dft", "known_error": "In our tests on 54 crystals with direct gaps over 1.2 eV, it missed the refractive index measured below the gap by 3% on average, while Abbe numbers were about a quarter too high, and absorption near the edge was often only half the measured."}, "notes": ["Local fields would lower the index and the absorption most for light polarised perpendicular to its chains.", "The onsets share the error of HSE06's gap. In our tests on 31 oxides and halides of Zn, Cd, Ga, In, Ge, Sn or Sb, HSE06's gap was nearly always narrower than the measured one, by 0.55 eV on average.", "Coordinates of k are in the reciprocal axes of the conventional cell.", "The remaining notes are on the crystal's structure and ground state.", "The gap in r²SCAN+rVV10 is typically 20 to 30% too narrow, by our tests."], "caution": "The crystal's structure or ground state is in some doubt; see the notes after the results.", "values": {"refractive_index_at_long_wavelengths": 2.27, "electronic_permittivity": 5.14, "refractive_index_at_589_nm": 2.45, "refractive_index_at_589_nm_by_polarisation": {"across c": 2.38, "along c": 2.6}, "birefringence_at_long_wavelengths": 0.2, "birefringence_at_589_nm": 0.222, "abbe_number": null, "onset_of_direct_absorption_at_1_per_μm_eV": 2.52, "onset_above_band_gap_eV": 0.29, "onset_of_direct_absorption_at_10_per_μm_eV": 3.45, "direct_absorption_at_589_nm_per_μm": 0, "efficiency_of_an_ideal_solar_cell_0.5_μm_thick_by_direct_absorption_percent": 10.4}, "measured": ["Measured on GeO (amorphous): refractive index 1.78."], "structure": {"cell": {"a": 9.623, "c": 2.933}, "sites": [["Ge", "8h", 0.0499, 0.2706, 0], ["O", "8h", 0.123, 0.6274, 0]], "relaxed_in": "r²SCAN+rVV10", "starting_structure": "a calculated one from the Alexandria database"}, "ground_state": {"method": "r²SCAN+rVV10", "program": "dft", "energy_above_hull_meV_per_atom": 242, "magnetic_order": "none"}, "notes_on_the_results": {"notes": ["Every transition is moved up by 0.48 eV, which makes the least direct gap 2.52 eV, as in HSE06. The band gap in HSE06 is 2.23 eV, and without phonons nothing is absorbed between the two.", "The transition across r²SCAN+rVV10's least direct gap, at a point near k = (0.2, 0, 0.47), is weak: its Kane energy 2|p|²/m is 0.26 eV, as a mean over polarisations (0.38 across c and 0.02 along c). The first transition at that point whose mean Kane energy is 1 eV or more lies 1.38 eV higher.", "Some polarisation reaches 1 per μm at 2.52 eV, and at 2.64 eV all of them do, a spread of 0.12 eV. By axis, it is first reached at 2.52 eV across c and 2.64 eV along c.", "Up to 10 eV, the mean ε₂, smoothed by 0.1 eV, has peaks of 8.2 at 4.3 eV and 4.0 at 9.5 eV.", "The mean index rises by 0.2914 from 656 to 486 nm, for an Abbe number of 5.0, which doesn't count, since the crystal absorbs at or near those wavelengths.", "Sunlight (AM1.5G) offers 10.0 mA/cm² above the band gap of 2.23 eV, of which a film 500 nm thick on a mirror, with no reflection at its front, absorbs 5.9 by direct transitions. With only the radiative loss of a perfect absorber with that gap, a film's efficiency would be 10.4%.", "The remaining notes are on the crystal's structure and ground state.", "Another structure of this formula, one built by analogy with a form of PbO, in space group Pca2_1, whose strongest bonds, judged by their lengths, form layers, lies 72 meV per atom below the crystal."]}, "run_times": {"this_property": ["HSE06 single point with band energies (8 atoms, 81 k-points, bands at 6 k-points): 12 s on 16 vCPUs (AMD EPYC).", "r²SCAN+rVV10 single point with independent-particle optics (8 atoms, 135 k-points, 68 bands, k·p interpolation between the k-points): 24 s on 4 vCPUs (AMD EPYC).", "r²SCAN+rVV10 single point with independent-particle optics (8 atoms, 135 k-points, 1 k-point for the optics, 13 empty bands): 12 s on 4 vCPUs (AMD EPYC).", "Together these used 5.6 vCPU-minutes."]}}